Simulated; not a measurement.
{"what": "the N 1s and Si 2p XPS lines at a defect", "defect": "a dangling bond on N, backed by two Si", "place": "0.2 Å into the Si₀.₇₅Ge₀.₂₅ from interface 2, strained Si₀.₇₅Ge₀.₂₅(110) under nitrided SiO₂", "stack": "nitrided SiO₂ on strained Si₀.₇₅Ge₀.₂₅(110)", "series": ["XPS lines: the dangling bond left at site 131 in a stack of nitrided SiO₂ on Si(110), and in stacks of the same bonding, by the channel's share of Ge"], "model": "The clean cell has 235 atoms and is 10.9 × 11.5 Å in the plane. It repeats 19 Å of Si₀.₇₅Ge₀.₂₅ and 13 Å of amorphous SiO₂, with no vacuum. In the plane the Si₀.₇₅Ge₀.₂₅ has r²SCAN's lattice constant of Si (a = 5.444 Å). The alloy has its share of Ge in each plane, at random, but its atoms that bond to the film's anions are all Si, and so are those that bear H. Its band edges are those of a 16-atom cell, which in r²SCAN lay within 0.06 eV (about 10% of the gap) of the mean of six random 64-atom ones. The film is one small, fully bonded network of about 2.3 g/cm³, which stands in for the glass. It has five N atoms near interface 1 and three near interface 2, but its band edges and permittivity are taken as the pure oxide's. The channel's atoms with one, two and three bonds to O or N number 11, 0 and 0 at interface 1, and 10, 0 and 1 at interface 2. The cell has the bonds of a model of nitrided SiO₂ on Si(110). That is one of 48 networks that were annealed by switching bonds under a model of springs, with four H atoms on chosen sorts of site. The learned potential PET-MAD relaxed the lowest, and r²SCAN chose among eight for a low energy, a clean gap, a small field in the channel and a usual density. The cell was aged until 47 anneals and pushes with PET-MAD proposed nothing that r²SCAN put 0.01 eV lower. r²SCAN then relaxed its atoms and its period. A real interface has many local structures, and this is only one.", "method": "XPS binding energies by ΔSCF in VASP 6.6.1, with plane waves to 420 eV and PAW potentials, in the screened hybrid HSE06, the meta-GGA r²SCAN and the GGA PBEsol, each self-consistent. A binding energy is the total energy with one core electron taken from one atom, less the ground state's, with the atoms held. The valence electrons relax about the hole. The hole is spherical and has no spin, and the other core electrons are frozen, so there are no multiplets, spin–orbit splittings, satellites or widths. The structures were relaxed beforehand in our DFT code's HSE06. The runs have the one k-point (¼, ¼, ¼). The electron leaves the cell, and the hole's periodic images are removed by this study's own solution of Komsa and Pasquarello's model, with the layers' calculated optical permittivities. That leaves a lone hole at its nearest interface, with the thick layer on each side going on for ever, and with any layer of under 8.5 Å between them as it is. No layer has free carriers. The defect has the lowest form that a search found near its site, from starts that were built by rule or proposed by learned potentials. It's named as it was built, and its bonds show what it became. Only a few of the added and near atoms have a hole. Most near ones were picked for a bond to an added atom or for the largest change of their potential in our DFT code, so they aren't typical. Each charge has the spin that a search for lower electronic states found in our DFT code, and keeps it with the hole. Of the charges that stayed at the defect, those given are up to three that HSE06 has lowest as the Fermi level crosses the gap of Si₀.₇₅Ge₀.₂₅, with the one at its top, and the neutral one of a bare O vacancy. None under −4 was tried, and those over +4 only for some impurities and added protons. The defect's own images are removed by that model too, with static permittivities, and its cell is lined up with the clean stack at the far atoms. The PAW files are Ge_d_GW, H, N, O and Si_GW. VASP's warning from BRMIX comes once, as a charged cell's run starts from neutral atoms' densities, and is harmless there. Where mixing didn't settle, a run went on by direct minimisation, and any error from FEXCP is that first try's.", "known_errors": "Against measurements, this study's HSE06 values (r²SCAN's at metals) were off on average by 0.32 eV (28.4%) in 55 shifts of atoms at interfaces or defects (with the right sign in 50 of the 51 of 0.3 eV or more), 0.33 eV (12.1%) in 16 shifts between layers (with the right sign in 16 of the 16 of 0.3 eV or more) and 0.42 eV (42% of a typical shift of 1 eV) in 38 lines counted from another element's or from a metal's Fermi level. Our marks are 25% with nine right signs in ten for each of the first two groups, and 0.5 eV for the third. By those, the first misses. Without GeO₂'s values, whose miss led us to change Ge's PAW file, the first group was 0.29 eV (26.6%) off, and the first misses. 49 more measured values have no calculated one. A measured peak's assignment to a bonding is itself often inferred, and some were measured on another shell, as Ga's and Ge's 3d. Of the shifts in the first two groups, Si's 36 were 0.20 eV (10.8%) off. As a test of the frozen core, HSE06's shifts between gas molecules were set against all-electron ΔSCF in PySCF: N 1s was, on average over 5 shifts, 0.07 eV (2%) off; Si 2p was, on average over 5 shifts, 0.26 eV (12%) too large. In r²SCAN, a cell of twice the area moved six shifts in three clean stacks by up to 0.04 eV (4% of a shift of 1 eV), and a 4 × 4 mesh of k-points by up to 0.01. A shift between two layers includes this model's interface dipole. Its error can only be judged from the band offsets, which have the functional's own error too. Over this study's defects the size checks average 0.02, 0.03 and 0.07 eV at charges 0, ±1 and ±2 (about 9, 3 and 6% of the initial-state changes), though far-reaching forms have none. At ±3 and ±4, where few have one, the correction for the defect's images averages 0.4 eV (25%). No higher charge has one, so those are the least sure. ", "notes": ["With the defect in charge +1, the defect has rebonded, and left the site at which it was built.", "With the defect in charge 0, the defect has rebonded, and left the site at which it was built.", "An unpaired electron splits the lines of the atoms that it lies on, and the values are of the mean.", "No value is given where the far atoms' levels don't move as a lone hole would move them, so that its images can't be removed. That is so in r²SCAN and PBEsol for N130 in charge +1, and in PBEsol for Si1 in charge +1.", "No value is given where the hole pulls an empty level under the filled ones, and draws electrons into it, which sudden photoemission need not do. That is so in r²SCAN for Si1 in charge +1, and in r²SCAN and PBEsol for Si3 in charge +1 and Si3 in charge 0.", "No value is given where it wasn't run, as r²SCAN's hole had drawn electrons into an empty level. That is so in HSE06 for Si3 in charge +1 and Si3 in charge 0."], "conventions": "A shift is positive where the binding energy is higher, and counts from a layer's mean line in the clean stack: Si 2p from that of the Si₀.₇₅Ge₀.₂₅. A mean line is that of the layer's regular inner atoms, with their mean initial state and the mean screening of up to three of them. A shift's initial-state part is that of the core's Kohn–Sham level in the ground state, and its final-state part is the rest, which comes from how the hole is screened. Each binding energy is calculated as a difference from the same line in a gas, and put on an absolute scale by the measured N 1s at 405.56 eV in NH₃ (as given in Huang, J. Chem. Theory Comput., 20, 7990, 2024) and Si 2p at 107.3 eV in SiH₄ (as given in Ozaki, arXiv:1607.05544, 2016). A shift uses no measured value. The valence edge of Si₀.₇₅Ge₀.₂₅ is its bulk's, at the layer's middle in the clean stack, in each functional's own bands, and a crystal's includes spin–orbit coupling. Its distance from this cell's last filled level is our DFT code's, with r²SCAN's for PBEsol. A measurement from the Fermi level is higher by that level's height over the edge. An IAO charge is an atom's charge in our DFT code's intrinsic atomic orbitals, in HSE06, without the hole. Atoms keep their numbers in the clean stack. A depth counts from the plane that divides two layers, which an interface's own atoms can lie on either side of. Both interfaces are strained Si₀.₇₅Ge₀.₂₅(110) under nitrided SiO₂. Added atoms follow the last. A change is an atom's binding energy with the defect, less its own in the clean stack. Places in Å count from the defect's centre, with z across the layers. A size check is what a cell of twice the area, relaxed again, would add to a line's initial-state part, going by the potential at that atom in our DFT code's HSE06. The values don't include it.", "mean_lines_of_the_clean_stack": [{"line": "Si 2p", "layer": "Si₀.₇₅Ge₀.₂₅", "inner_atoms": 54, "of_which_a_hole_counts_in_the_mean": 1, "shift_eV": "the zero", "Si 2p binding energy from the valence edge of Si₀.₇₅Ge₀.₂₅, eV": {"HSE06": 99.38, "r²SCAN": 99.5, "PBEsol": 99.8}, "standard_deviation_of_their_initial_state_shifts_in_PBEsol_eV": 0.05, "slope_of_the_layer's_initial_state_shifts_along_z_in_PBEsol_eV_per_nm": 0.0, "part of the line that is screening by the other layers, in the continuum model, eV": 0.02}, {"line": "Si 2p", "layer": "amorphous SiO₂", "inner_atoms": 16, "of_which_a_hole_counts_in_the_mean": 3, "shift_eV": {"HSE06": 3.92, "r²SCAN": 4.04, "PBEsol": 3.66}, "Si 2p binding energy from the valence edge of Si₀.₇₅Ge₀.₂₅, eV": {"HSE06": 103.3, "r²SCAN": 103.54, "PBEsol": 103.46}, "standard_deviation_of_their_initial_state_shifts_in_PBEsol_eV": 0.16, "slope_of_the_layer's_initial_state_shifts_along_z_in_PBEsol_eV_per_nm": 0.06, "part of the line that is screening by the other layers, in the continuum model, eV": -0.22}], "the_same_atoms_in_the_clean_stack": [{"atom": "N130", "place": "0.3 Å into the amorphous SiO₂ from interface 2", "bonds_angstrom": {"H131": 1.015, "Si160": 1.686, "Si3": 1.711}, "bond_angles_degrees": [110, 118, 132], "iao_charge": -1.04, "N 1s binding energy from the valence edge of Si₀.₇₅Ge₀.₂₅, eV": {"HSE06": 397.08, "r²SCAN": 397.32, "PBEsol": 397.54}}, {"atom": "Si1", "place": "1.1 Å into the Si₀.₇₅Ge₀.₂₅ from interface 2", "bonds_angstrom": {"O199": 1.639, "Si23": 2.3, "Si7": 2.339, "Si3": 2.346}, "iao_charge": 0.51, "Si 2p shift, eV": {"HSE06": 0.56, "r²SCAN": 0.57, "PBEsol": 0.49}, "parts_of_PBEsol's_shift_eV": {"initial_state": 0.06, "final_state": 0.43}}, {"atom": "Si3", "place": "1.1 Å into the Si₀.₇₅Ge₀.₂₅ from interface 2", "bonds_angstrom": {"N130": 1.711, "Si1": 2.346, "Si14": 2.356, "Si4": 2.361}, "iao_charge": 0.4, "Si 2p shift, eV": {"HSE06": 0.27, "r²SCAN": 0.29, "PBEsol": 0.22}, "parts_of_PBEsol's_shift_eV": {"initial_state": -0.17, "final_state": 0.39}}], "with_the_defect": [{"charge": "+1", "net_spin_moment_mu_B": 0, "Fermi levels at which our DFT code's HSE06 has it lowest of the charges that stayed at the defect, in eV over the valence edge of Si₀.₇₅Ge₀.₂₅ where that layer comes nearest, in a gap of 0.9 eV": [0.0, 0.35], "place": "0.2 Å into the Si₀.₇₅Ge₀.₂₅ from interface 2", "new_bonds_angstrom": {"Si1–N130": 1.78}, "broken_bonds_angstrom": {"Si1–Si3": 2.75}, "atoms_with_a_hole": [{"atom": "N130", "which": "0.0 Å from the defect's centre", "place": "0.2 Å into the Si₀.₇₅Ge₀.₂₅ from interface 2", "bonds_angstrom": {"Si3": 1.689, "Si160": 1.744, "Si1": 1.78}, "bond_angles_degrees": [105, 119, 129], "iao_charge": -1.06, "N 1s binding energy from the valence edge of Si₀.₇₅Ge₀.₂₅, eV": {"HSE06": 397.78}, "change_eV": {"HSE06": 0.7}, "size_check_eV": -0.01}, {"atom": "Si1", "which": "1.8 Å from the defect's centre", "place": "0.7 Å into the Si₀.₇₅Ge₀.₂₅ from interface 2", "bonds_angstrom": {"O199": 1.605, "N130": 1.78, "Si7": 2.316, "Si23": 2.407}, "iao_charge": 0.9, "Si 2p shift, eV": {"HSE06": 1.92}, "change_eV": {"HSE06": 1.36}, "size_check_eV": -0.06}, {"atom": "Si3", "which": "1.7 Å from the defect's centre", "place": "1.2 Å into the Si₀.₇₅Ge₀.₂₅ from interface 2", "bonds_angstrom": {"N130": 1.689, "Si4": 2.307, "Si14": 2.308}, "bond_angles_degrees": [117, 117, 126], "iao_charge": 0.63, "size_check_eV": 0.08}], "near_atoms_angstrom": {"N130": [0.0, 0.0, 0.0], "Si3": [-0.01, -1.3, 1.07], "Si160": [1.35, 0.69, -0.86], "Si1": [-1.3, 1.08, 0.57], "N129": [0.96, 2.36, -0.93], "O224": [2.73, 0.44, -0.09], "O199": [-2.47, 1.15, -0.53], "O180": [1.58, 0.05, -2.33], "Si7": [0.07, 2.94, 0.48], "Si14": [1.48, -1.23, 2.83], "Si4": [-1.31, -3.2, 0.86], "O171": [-0.56, 1.81, -3.07], "Si23": [-2.55, 0.68, 2.58], "Si136": [0.54, 2.87, -2.51], "O232": [1.17, -2.94, -2.27], "Si18": [1.29, 2.8, 2.58], "Ge24": [2.66, 0.85, 2.91]}, "PBEsol's initial-state changes of the near atoms' lines, with no hole, eV": {"N130 1s": 1.26, "Si3 2p": 1.32, "Si160 2p": 0.75, "Si1 2p": 1.06, "N129 1s": 0.35, "O224 1s": 0.44, "O199 1s": 0.49, "O180 1s": 0.59, "Si7 2p": 0.28, "Si14 2p": 0.45, "Si4 2p": 0.47, "O171 1s": 0.44, "Si23 2p": 0.7, "Si136 2p": 0.21, "O232 1s": -0.04, "Si18 2p": 0.36, "Ge24 2p": 0.3}}, {"charge": "0", "net_spin_moment_mu_B": 1, "hirshfeld_spins_in_dft's_HSE06": {"Si3": 0.5}, "Fermi levels at which our DFT code's HSE06 has it lowest of the charges that stayed at the defect, in eV over the valence edge of Si₀.₇₅Ge₀.₂₅ where that layer comes nearest, in a gap of 0.9 eV": [0.35, 0.9], "place": "0.2 Å into the Si₀.₇₅Ge₀.₂₅ from interface 2", "new_bonds_angstrom": {"Si1–N130": 1.75}, "broken_bonds_angstrom": {"Si1–Si3": 3.0}, "atoms_with_a_hole": [{"atom": "N130", "which": "0.0 Å from the defect's centre", "place": "0.2 Å into the Si₀.₇₅Ge₀.₂₅ from interface 2", "bonds_angstrom": {"Si3": 1.723, "Si160": 1.729, "Si1": 1.754}, "bond_angles_degrees": [117, 119, 120], "iao_charge": -1.07, "N 1s binding energy from the valence edge of Si₀.₇₅Ge₀.₂₅, eV": {"HSE06": 397.16, "r²SCAN": 397.34, "PBEsol": 397.61}, "change_eV": {"HSE06": 0.08, "r²SCAN": 0.03, "PBEsol": 0.08}, "parts_of_PBEsol's_change_eV": {"initial_state": 0.62, "final_state": -0.54}, "size_check_eV": 0.0}, {"atom": "Si1", "which": "1.8 Å from the defect's centre", "place": "0.8 Å into the Si₀.₇₅Ge₀.₂₅ from interface 2", "bonds_angstrom": {"O199": 1.619, "N130": 1.754, "Si7": 2.3, "Si23": 2.386}, "iao_charge": 0.92, "Si 2p shift, eV": {"HSE06": 1.33, "r²SCAN": 1.36, "PBEsol": 1.19}, "parts_of_PBEsol's_shift_eV": {"initial_state": 0.58, "final_state": 0.61}, "change_eV": {"HSE06": 0.77, "r²SCAN": 0.79, "PBEsol": 0.7}, "parts_of_PBEsol's_change_eV": {"initial_state": 0.52, "final_state": 0.18}, "size_check_eV": -0.04}, {"atom": "Si3", "which": "1.7 Å from the defect's centre", "place": "1.0 Å into the Si₀.₇₅Ge₀.₂₅ from interface 2", "bonds_angstrom": {"N130": 1.723, "Si4": 2.29, "Si14": 2.315}, "bond_angles_degrees": [112, 113, 123], "iao_charge": 0.36, "size_check_eV": 0.04}], "near_atoms_angstrom": {"N130": [0.0, 0.0, 0.0], "Si3": [0.27, -1.52, 0.77], "Si160": [1.32, 0.7, -0.87], "Si1": [-1.3, 1.03, 0.57], "N129": [0.93, 2.37, -0.96], "O199": [-2.47, 1.09, -0.54], "O224": [2.74, 0.51, -0.15], "O180": [1.55, 0.06, -2.35], "Si7": [0.01, 2.91, 0.46], "Si14": [1.42, -1.28, 2.77], "Si4": [-1.29, -3.18, 0.84], "O171": [-0.57, 1.8, -3.11], "Si23": [-2.59, 0.69, 2.56], "Si136": [0.52, 2.87, -2.53], "O232": [1.17, -2.97, -2.32], "Ge24": [2.6, 0.8, 2.88], "Si18": [1.26, 2.78, 2.55]}, "PBEsol's initial-state changes of the near atoms' lines, with no hole, eV": {"N130 1s": 0.62, "Si3 2p": 0.21, "Si160 2p": 0.34, "Si1 2p": 0.52, "N129 1s": -0.04, "O199 1s": 0.1, "O224 1s": 0.12, "O180 1s": 0.26, "Si7 2p": -0.19, "Si14 2p": -0.03, "Si4 2p": -0.11, "O171 1s": 0.15, "Si23 2p": 0.29, "Si136 2p": -0.09, "O232 1s": -0.31, "Ge24 2p": 0.01, "Si18 2p": 0.08}}], "agreement_of_the_functionals_on_the_changes": {"margin": 0.1, "all methods": {"on_each_atom's_sign": {"agree": 1, "disagree": 0, "too_close_to_tell": 1}, "on_each_pair's_order": {"agree": 1, "disagree": 0}}, "r²SCAN against HSE06": {"on_each_atom's_sign": {"agree": 1, "disagree": 0, "too_close_to_tell": 1}, "on_each_pair's_order": {"agree": 1, "disagree": 0}, "mean_difference": -0.015, "mean_absolute_difference_as_percent_of_the_mean_size": 8.2, "mean_absolute_difference_in_changes_between_atoms_as_percent_of_their_mean_size": 10.1}, "PBEsol against HSE06": {"on_each_atom's_sign": {"agree": 1, "disagree": 0, "too_close_to_tell": 1}, "on_each_pair's_order": {"agree": 1, "disagree": 0}, "mean_difference": -0.035, "mean_absolute_difference_as_percent_of_the_mean_size": 8.2, "mean_absolute_difference_in_changes_between_atoms_as_percent_of_their_mean_size": 10.1}}, "median minutes for one hole on 32 CPUs, with each functional starting from the last one's orbitals": {"PBEsol": 5.0, "r²SCAN": 6.8, "HSE06": 30.8}, "run_times": ["single points of the ground state in VASP, in PBEsol, then r²SCAN, then HSE06, 3 runs (234 to 235 atoms): 2,572 to 6,514 s each on 32 vCPUs (AMD EPYC, Intel Xeon).", "single points with a core hole in VASP, in PBEsol, then r²SCAN, then HSE06, 11 runs (234 to 235 atoms): 1,578 to 4,320 s each on 32 vCPUs (AMD EPYC, Intel Xeon).", "single points with a core hole and no empty bands in VASP, from PBEsol's ground state, in PBEsol, then r²SCAN (234 atoms): 1,214 s on 32 vCPUs (AMD EPYC).", "single points with a core hole in VASP, in PBEsol, then r²SCAN, 2 runs (234 atoms): 1,029 to 1,103 s each on 32 vCPUs (AMD EPYC, Intel Xeon)."]}